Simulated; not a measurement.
{"formula": "CaPtF6", "space_group": "R-3", "property": "lattice thermal conductivity", "of": {"temperature_K": 600}, "method": {"name": "the phonons' Boltzmann equation with three-phonon, four-phonon and isotope scattering, and wave-like tunnelling between branches, on forces from r²SCAN", "program": "The DFT code, phono3py 4.13 and FourPhonon 1.3, with our own scripts for the force constants", "known_error": "In our tests near 300 K, some in PBEsol, crystals that were too anharmonic for this method or had imaginary modes came out at 0.3 to 4 times the measured value."}, "notes": ["Wavevectors q are in the reciprocal axes of the conventional cell.", "The values leave out spin–orbit coupling.", "The remaining notes are on the crystal's structure and ground state.", "In our tests on compounds of Rh, Ir, Pd, Pt or Au with oxygen or a halogen, the gap in r²SCAN was typically 30 to 50% narrower than HSE06's, which may itself be too wide.", "With spin–orbit coupling a gap in r²SCAN is usually too narrow, so it needn't be nearer the real one than the gap without."], "caution": "Some of these results are doubtful; see the notes after them.", "values": {"conductivity_W_per_m_K": null}, "structure": {"cell": {"a": 5.222, "c": 14.867}, "sites": [["Ca", "3a", 0, 0, 0], ["Pt", "3b", 0, 0, 0.5], ["F", "18f", 0.0329, 0.3673, 0.2437]], "relaxed_in": "r²SCAN", "starting_structure": "a measured one from the Crystallography Open Database"}, "ground_state": {"method": "r²SCAN", "program": "dft", "energy_above_hull_meV_per_atom": 0, "magnetic_order": "none"}, "notes_on_the_results": {"notes": ["The conductivity isn't settled, since at 600 K the calculated widths of its phonons are on average 17.9% of their frequencies, counting none as over 100%, and we trust this perturbation theory only up to 8%. Without four-phonon scattering, whose calculated rates are unsure once they are so high, the mean width would be 7.0%. The fitted force constants give no imaginary phonon.", "The solution itself came to 1.19 W/(m K), as a mean over directions. That and the figures below may be far off, and count as no values. In our tests, crystals that were too anharmonic mostly came out at 0.4 to 0.9 times their measured conductivities, but CuI at 4 times. The force constants were fitted to the forces in 170 randomly displaced supercells, with Born charges found by perturbation theory with r²SCAN.", "By direction, the solution came to 1.07 W/(m K) in the plane of a and b, and 1.44 along c.", "The heat capacity is 2.68 MJ/(m³ K). In displacements as large as classical thermal motion's, the cubic forces are 25% of the harmonic ones. The strongest bonds set that figure, which says little of a loosely held atom. Over all the modes, most of which carry little heat, the phonons' widths are on average 17.9% of their frequencies, and would be 7.0% without four-phonon scattering. Four-phonon collisions make 45% of the scattering of those that carry the heat.", "Half of the heat is carried by phonons below 38 cm⁻¹, and nine tenths below 253, in a spectrum that reaches 644 and whose widest gap runs from 340 to 558. Half is carried by free paths of over 2.5 nm, in modes that hold 1.8% of the heat capacity. Half is carried by phonons that are faster than 2.3 km/s, and half by those that live longer than 1.3 ps. These medians follow whichever modes still carry the heat, so more scattering can raise them.", "By frequency, in steps of 50 cm⁻¹ from zero, the shares of the heat are 62, 10, 4, 6, 7 and 8%, with 2% above 300. By branch, counted from the lowest at each wavevector, the first 6 carry 30, 29, 10, 1, 1 and 5%, and the other 18 together 23%.", "These are the 8 modes with the largest shares of the heat on this mesh of 1,089 wavevectors, each with its number of equivalent wavevectors, its frequency, speed and lifetime, and their joint share: branch 1 at q = (1/11, 0, 0), ×6, 10 cm⁻¹, 2.6 km/s, 14 ps, 5.4%; branch 2 at q = (1/11, 0, 0), ×6, 14 cm⁻¹, 3.2 km/s, 8.5 ps, 5.0%; branch 2 at q = (0, 1/11, 1/3), ×6, 17 cm⁻¹, 2.7 km/s, 9.4 ps, 3.6%; branch 3 at q = (1/11, 0, 0), ×6, 20 cm⁻¹, 3.6 km/s, 2.9 ps, 2.1%; branch 1 at q = (0, 1/11, 1/3), ×6, 12 cm⁻¹, 1.7 km/s, 8.4 ps, 1.4%; branch 1 at q = (1/11, 1/11, 0), ×6, 14 cm⁻¹, 1.8 km/s, 9.4 ps, 1.4%; branch 2 at q = (2/11, −1/11, 1/3), ×6, 28 cm⁻¹, 3.1 km/s, 3.0 ps, 1.2%; branch 2 at q = (1/11, 0, 1/3), ×6, 26 cm⁻¹, 3.1 km/s, 2.4 ps, 1.2%. The modes nearest Γ also stand for the longer waves that the mesh misses, so their shares, and those of the lowest frequencies, depend on the mesh. The four-phonon rates are sampled at random, so the lifetime and share of a mode that is scattered mostly that way can be far off.", "It would be 66% higher without four-phonon scattering, the same with one isotope of each element, and 1% lower by relaxation times, which treat every collision as resisting the flow. Tunnelling between modes gives 51% of it, or 0.60 W/(m K), which is left out of the shares of the heat above. Our own correction for the longest sound waves, which phono3py's mesh samples poorly, gives 5% of the conductivity. In grains of 100 nm, whose walls scatter every phonon, it is 1.15 W/(m K), or 97% as much. Of the heat in those grains, tunnelling aside, half is carried below 41 cm⁻¹ and nine tenths below 255, and the lowest three branches carry 67%. With the bulk crystal's tunnelling, the conductivity within such a grain is 1.03 W/(m K) along a, 1.03 along b and 1.38 along c. Tunnelling isn't calculated again for the mean values without four-phonon scattering, with one isotope of each element and in grains, but is held at 0.60 W/(m K).", "By the fitted force constants, the lowest optical mode at Γ is 106 cm⁻¹, with 100% of its kinetic energy on F; and the lowest mode of the waves that double the cell, at q = (0, 1/2, 1), is 33 cm⁻¹, moving the atoms mostly perpendicular to c, with 58% of its kinetic energy on Pt, 31% on F and 11% on Ca. Under 40 cm⁻¹ the fit can be off by tens of cm⁻¹, and can hide a weak instability.", "At 600 K its phonons are strongly damped. Heat then also shifts their frequencies, which is left out, and can change the value by a third or more.", "A separate calculation of its harmonic spectrum, by frozen waves, found no imaginary mode at its own wavevectors."]}, "run_times": {"this_property": ["Drawing of randomly displaced supercells: 1 s on 4 vCPUs (AMD EPYC).", "r²SCAN single point, 172 runs: from 8 s (24 atoms, 9 k-points) to 27 s (40 atoms, 9 k-points) on 4 vCPUs (AMD EPYC), summing to 44 min.", "r²SCAN single point, 2 runs (40 atoms, 12 k-points): 10 s each on 16 vCPUs (AMD EPYC).", "r²SCAN DFPT permittivity and Born charges with their ground state (8 atoms, 98 k-points, further k-points of its own for the field's response): 8 s on 16 vCPUs (AMD EPYC).", "phono3py and FourPhonon, phonon Boltzmann transport with three-phonon scattering and randomly sampled four-phonon processes, after a fit of force constants to given forces (8 atoms, 1,089 three-phonon q-points): 2.9 min on 16 vCPUs (AMD EPYC).", "Together these used 3.9 vCPU-hours."]}}